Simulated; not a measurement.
{"formula": "In2Se2S", "space_group": "I4_1md", "property": "Raman spectrum", "method": {"name": "harmonic modes at Γ, from force constants by displacements in r²SCAN+rVV10, and Born charges and Raman tensors by perturbation theory in r²SCAN, with Placzek's formula for a powder's areas at 532 nm and 300 K, off resonance", "program": "The DFT code, with our own scripts for the modes, their symmetries and their areas", "known_error": "In our tests on 40 insulators, half of 110 measured Raman lines were met within 1.4%, and nine in ten within 7%; the line of largest area was the one that is measured strongest in 8 of 10 crystals (whose spectra we took from memory), and no efficiency was set against a measured one."}, "notes": ["Strongest means of largest area. Widths aren't calculated, and a narrow line may stand taller.", "Only a few kinds of bond are examined in naming a mode's motion, so it may also stretch others.", "The remaining notes are on the crystal's structure and ground state.", "The gap in r²SCAN+rVV10 is typically 20 to 30% too narrow, by our tests."], "caution": "Some of these results are doubtful; see the notes after them.", "structure": {"cell": {"a": 7.421, "c": 11.952}, "sites": [["In", "8b", 0, 0.2388, 0], ["Se", "8b", 0, 0.24, 0.2171], ["S", "4a", 0, 0, 0.6297]], "relaxed_in": "r²SCAN+rVV10", "starting_structure": "a calculated one from the Alexandria database"}, "values": {"lines_allowed_by_symmetry": 18, "strongest_line_cm-1": 200, "strongest_line_percent_of_area": 25, "strongest_line_efficiency_1e-9_per_cm_per_sr": 730, "total_efficiency_1e-9_per_cm_per_sr": 2900, "lines": [{"frequency_cm-1": 31, "symmetry": "B2", "area_percent_of_strongest": null, "kinetic_energy_and_motion": "In 61%, Se 39%"}, {"frequency_cm-1": 39, "symmetry": "E", "area_percent_of_strongest": null, "kinetic_energy_and_motion": "In 66%, Se 24%"}, {"frequency_cm-1": 55, "symmetry": "E", "area_percent_of_strongest": 16, "kinetic_energy_and_motion": "S 39%, In 34%, Se 26%"}, {"frequency_cm-1": 73, "symmetry": "B1", "area_percent_of_strongest": "<1", "kinetic_energy_and_motion": "In 57%, Se 25%, S 18%"}, {"frequency_cm-1": 79, "symmetry": "E", "area_percent_of_strongest": 3, "kinetic_energy_and_motion": "S 54%, Se 27%, In 19%"}, {"frequency_cm-1": 107, "symmetry": "A1", "area_percent_of_strongest": 39, "kinetic_energy_and_motion": "In 64%, Se 26%"}, {"frequency_cm-1": 140, "symmetry": "B1", "area_percent_of_strongest": 15, "kinetic_energy_and_motion": "In 53%, Se 44%"}, {"frequency_cm-1": 153, "symmetry": "B2", "area_percent_of_strongest": "<1", "kinetic_energy_and_motion": "Se 61%, In 39%"}, {"frequency_cm-1": 164, "symmetry": "E", "area_percent_of_strongest": 1, "kinetic_energy_and_motion": "Se 60%, In 39%"}, {"frequency_cm-1": 192, "symmetry": "A1", "area_percent_of_strongest": 55, "kinetic_energy_and_motion": "Se 62%, In 29%"}, {"frequency_cm-1": 197, "symmetry": "E", "area_percent_of_strongest": 80, "kinetic_energy_and_motion": "Se 75%, In 23%"}, {"frequency_cm-1": 200, "symmetry": "A1", "area_percent_of_strongest": 100, "kinetic_energy_and_motion": "Se 73%, In 18%"}, {"frequency_cm-1": 202, "symmetry": "E", "area_percent_of_strongest": 40, "kinetic_energy_and_motion": "Se 49%, In 49%"}, {"frequency_cm-1": 208, "symmetry": "B1", "area_percent_of_strongest": 11, "kinetic_energy_and_motion": "In 50%, Se 49%"}, {"frequency_cm-1": 216, "symmetry": "B1", "area_percent_of_strongest": 19, "kinetic_energy_and_motion": "Se 79%"}, {"frequency_cm-1": 304, "symmetry": "B1", "area_percent_of_strongest": 7, "kinetic_energy_and_motion": "S 67%, In 30%; stretches In–S"}, {"frequency_cm-1": 307, "symmetry": "A1", "area_percent_of_strongest": 12, "kinetic_energy_and_motion": "S 63%, In 35%; stretches In–S"}, {"frequency_cm-1": 342, "symmetry": "E", "area_percent_of_strongest": "<1", "kinetic_energy_and_motion": "S 84%, In 15%; stretches In–S"}], "optical_modes_by_where_symmetry_allows_them": {"Raman": "5B1 + 2B2", "Raman and infrared": "4A1 + 7E", "neither Raman nor infrared": "2A2"}, "mean_electronic_permittivity": 4.93}, "ground_state": {"method": "r²SCAN+rVV10", "program": "dft", "energy_above_hull_meV_per_atom": 86, "magnetic_order": "none"}, "notes_on_the_results": {"notes": ["Its lines under 50 cm⁻¹ aren't counted among the strongest, in the shares or in the efficiencies. They lie close to the laser's own line, and their areas go nearly as the inverse square of an unsure frequency. As calculated, and in percent of the strongest line above 50 cm⁻¹, those areas are 3 at 31 and 3 at 39 cm⁻¹.", "The line at 197 cm⁻¹ is 80% as strong as the strongest, so the calculation's error could make them change places.", "A spectrum might not resolve the strongest and the line at 202.1 cm⁻¹. As one line, they would have an efficiency of 1028 × 10⁻⁹ per cm and steradian, but only vibrations that symmetry makes equal count as one line here.", "In the vibration at 200 cm⁻¹, with the largest move of an atom taken as 0.1 Å, the first-order changes of length include +0.02 Å for In–S (2.41 Å long) and −0.01 to +0.10 Å for In–Se (2.60 to 2.65 Å long, and changing most at 2.65).", "With a least direct gap of only 1.82 eV in r²SCAN+rVV10, the Raman strengths are rough, and in our test a gap of 1.2 eV gave ZnO the wrong strongest line. They grow fast as a gap narrows, so any error in the gap shows in them, and a laser of 2.33 eV that is near the real gap, or above it, gives other strengths, by resonance.", "Polar modes are given at their transverse frequencies, with only the Raman area that is scattered within about 15 cm⁻¹ of those. Their longitudinal and oblique waves scatter at other frequencies, up to 359 cm⁻¹, and are left out of the lines, the total and the shares.", "In its harmonic spectrum, by frozen waves, a mode at Γ or on the zone's boundary is too soft, beside the calculation's noise, to be sure of its frequency or that it's real."]}, "run_times": {"this_property": ["r²SCAN+rVV10 finite-difference Γ-point phonons with their ground state (10 atoms, 75 k-points): 1.7 min on 16 vCPUs (Intel Xeon).", "r²SCAN DFPT permittivity and Born charges with their ground state (10 atoms, 75 k-points, further k-points of its own for the field's response): 24 s on 16 vCPUs (AMD EPYC).", "r²SCAN DFPT Raman tensors and χ⁽²⁾ with their ground state (10 atoms, 3×3×3 k-mesh, 6×6×6 k-mesh for the density and further k-points of its own for the field's response): 3.5 min on 16 vCPUs (AMD EPYC).", "Together these used 89 vCPU-minutes."]}}